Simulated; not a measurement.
{"formula": "SrI2·H2O", "space_group": "Pnma", "property": "band gap", "method": {"name": "HSE06, without phonons or spin–orbit coupling, but for the values that name the coupling", "program": "dft"}, "notes": ["The change that spin–orbit coupling makes to the gap is from HSE06 made self-consistent with it."], "values": {"band_gap_eV": 4.77, "gap_type": "direct", "valence_top_at": "Γ", "conduction_bottom_at": "Γ", "least_direct_gap_eV": 4.77, "band_gap_with_spin_orbit_eV": 4.47, "least_direct_gap_with_spin_orbit_eV": 4.47}, "structure": {"cell": {"a": 13.261, "b": 4.487, "c": 9.598}, "sites": [["Sr", "4c", 0.2171, 0.25, 0.1235], ["O", "4c", 0.1721, 0.25, 0.6223], ["H", "4c", 0.1244, 0.25, 0.6993], ["H", "4c", 0.1301, 0.25, 0.5391], ["I", "4c", 0.3917, 0.25, 0.847], ["I", "4c", 0.3851, 0.25, 0.3987]], "relaxed_in": "r²SCAN", "starting_structure": "a calculated one from the Materials Project"}, "ground_state": {"method": "r²SCAN", "program": "dft", "energy_above_hull_meV_per_atom": 0, "band_gap_eV": 4.44, "band_gap_with_spin_orbit_eV": 4.18, "magnetic_order": "none"}, "notes_on_the_results": {"on_the_method": {"known_error": "In our tests on crystals other than halides to which it gave 4 to 6 eV, HSE06 missed 14 measured band gaps by 0.4 eV on average, nearly always too narrow, and 28 edges of absorption by as much, either way."}}, "run_times": {"this_property": ["HSE06 single point with band energies (24 atoms, 12 k-points, bands at 4 k-points): 37 s on 32 vCPUs (AMD EPYC).", "HSE06 single point (24 atoms, 6 k-points): 13 s on 16 vCPUs (AMD EPYC).", "HSE06+SOC single point (24 atoms, 6 k-points): 75 s on 16 vCPUs (AMD EPYC).", "Together these used 43 vCPU-minutes."]}}